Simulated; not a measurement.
{"formula": "VI2", "space_group": "R-3m", "property": "relaxed structure and formation energy", "method": {"name": "r²SCAN+U+rVV10 (U = 1 eV on V)", "program": "our DFT code", "known_error": "On oxides and halides with a U in our tests, it missed measured formation enthalpies by 0.03 eV per atom and volumes by 2% on average. Its competing phases and elements may have used any of our builds. Put on one zero, their energies agreed within 0.13 meV per atom in nine of ten, but about one magnetic run in fifty ended in another state."}, "notes": ["A learned potential took the relaxation's first steps, and DFT finished it. No distortion of lower symmetry was looked for, except any that an order of spins or orbitals brings, so the crystal may be unstable against one.", "The values with spin–orbit coupling rest on a further run, with no atom moved and the spins started along c. All the others leave it out. In our tests on six compounds, our DFT code and VASP differed by 0.01 eV per atom on average in the coupling's effect on the formation energy.", "The hull is built from a list of measured and predicted phases of these elements, in the same method. Most of those were relaxed by a learned potential and then loosely by DFT, which in a few left the potential's cell as it was.", "The energies of the metals with a U, and of O₂, F₂ and Cl₂, each have a shift that is fitted to measured formation enthalpies.", "A label such as V1 counts that element's sites, in the structure's order.", "The formation energy is relative to V's fitted energy and solid I₂.", "Its gap is called direct or indirect in the zone of the magnetic cell, which is 4 times as large as the crystal's primitive cell and folds its bands.", "In our tests on five chlorides and bromides, the gap in r²SCAN with a U was up to 1.5 eV too narrow.", "r²SCAN+U+rVV10 can choose the wrong magnetic order, or give one to a crystal that really has none."], "caution": "Some of these results are doubtful; see the notes after them.", "values": {"formation_energy_eV_per_atom": -0.774, "energy_above_hull_meV_per_atom": 0, "band_gap_eV": 2.76, "gap_is_direct": false, "least_direct_gap_eV": 2.8, "density_g_per_cm3": 5.17, "volume_Å3_per_atom": 32.61, "magnetic_order": "antiferromagnetic", "kind_of_order_is_decided_in_this_method": false, "net_moment_μB_per_formula_unit": 0.0, "formation_energy_with_spin_orbit_eV_per_atom": -0.755, "band_gap_with_spin_orbit_eV": 2.72, "dimensions_of_bonding": 2, "is_polar": false, "nearest_neighbours_Å": {"V–I": 2.86}, "neighbours": {"V1": "6 I at 2.86 Å [VI₆ octahedron]", "V2": "6 I at 2.86 Å [VI₆ octahedron]", "I1": "3 V at 2.86 Å", "I2": "3 V at 2.86 Å"}, "lowest_mixture_of_other_formulas": [{"formula": "V3I8", "space_group": "R-3m", "share_of_atoms": 0.917, "formation_energy_eV_per_atom": -0.627, "structure_is_by_analogy": true}, {"formula": "V", "share_of_atoms": 0.083}], "energy_above_that_mixture_meV_per_atom": -200}, "measured": ["Measured on VI2 (β): density 5.25 g/cm³.", "Measured on VI2 (CdI2 type, P-3m1): density 5 g/cm³ (293 K, pyknometry).", "Measured on VI2 (P-3m1): density 5 g/cm³ (273 K).", "Measured on VI2 (P-3m1): formation enthalpy -60.1 kcal/mol, or -0.869 eV/atom (298 K).", "Measured on VI2 (P-3m1): formation enthalpy -256.1 kJ/mol (298.15 K).", "Measured on VI2 (P-3m1): formation enthalpy -60.1 kcal/mol (298 K)."], "structure": {"cell": {"a": 4.083, "c": 40.653}, "sites": [["V", "3a", 0, 0, 0], ["V", "3b", 0, 0, 0.5], ["I", "6c", 0, 0, 0.1268], ["I", "6c", 0, 0, 0.2934]], "relaxed_in": "r²SCAN+U+rVV10 (U = 1 eV on V)", "before_relaxation": {"source": "a calculated one from the Open Quantum Materials Database", "space_group": "R-3m", "cell": {"a": 4.109, "c": 42.95}, "sites": [["V", "3a", 0, 0, 0], ["V", "3b", 0, 0, 0.5], ["I", "6c", 0, 0, 0.1306], ["I", "6c", 0, 0, 0.2972]]}}, "notes_on_the_results": {"notes": ["The lowest orders lie so close that the rougher and the final runs rank them differently, so the kind of order isn't decided.", "Through its 6 I, each V shares edges with 6 V.", "The strongest bonds, judged by their lengths, form layers, and the shortest contact between those is I–I at 4.25 Å.", "Another structure of this formula, one from the Materials Project in space group P-3m1, is level with the crystal, and has nearly the same volume.", "The lowest calculated mixture of competing phases rests on the fitted energy of V, with which that metal's compounds are usually off by 0.1 eV for each of its atoms, and seldom by over 0.3. Alloys and other metal-rich compounds of V are left out in r²SCAN+U+rVV10, and one of them might lower the mixture.", "In its magnetic order, a distortion strains the crystal by up to 0.4% and shifts atoms by up to 0.02 Å, which is averaged out in the structure that is given.", "Occupations of the d shells' natural orbitals, out of 1 for each spin, with U = 1 eV on V: V1, majority 0.99 × 3, 0.20 × 2 and minority 0.14 × 2, 0.03 × 3; V2, majority 0.99 × 3, 0.20 × 2 and minority 0.14 × 2, 0.03 × 3."]}, "run_times": {"relaxation_and_ground_state": ["The learned potential PET-OMat, first guess at the structure, which DFT may not use (6 atoms): 10 s on 4 vCPUs (AMD EPYC).", "Our DFT code, r²SCAN+U+rVV10 single point, 10 runs: from 8 s (6 atoms, 64 k-points, light settings) to 17 s (12 atoms, 49 k-points, spin-polarised, light settings) on 4 vCPUs (Intel Xeon), summing to 2.0 min.", "Our DFT code, r²SCAN+U+rVV10 single point, 4 runs (spin-polarised, light settings): from 15 s (12 atoms, 64 k-points) to 85 s (24 atoms, 64 k-points) on 16 vCPUs (Intel Xeon), summing to 2.5 min.", "Our DFT code, r²SCAN+U+rVV10 relaxation, 2 runs (6 atoms, spin-polarised): 13 s (64 k-points, 2 steps) and 22 s (49 k-points, 7 steps) on 4 vCPUs (Intel Xeon).", "Our DFT code, r²SCAN+U+rVV10 relaxation, 7 runs (spin-polarised): from 7 s (6 atoms, 256 k-points, 2 steps) to 67 s (24 atoms, 128 k-points, 2 steps) on 16 vCPUs (Intel Xeon), summing to 4.0 min.", "Our DFT code, r²SCAN+U+rVV10 single point with band energies, 4 runs (24 atoms, spin-polarised): from 48 s (15 k-points, bands at 14 k-points) to 3.0 min (128 k-points, bands at 29 k-points) on 16 vCPUs (Intel Xeon), summing to 7.7 min.", "Our DFT code, r²SCAN+U+rVV10+SOC single point with band energies (24 atoms, 15 k-points, bands at 14 k-points): 2.2 min on 16 vCPUs (Intel Xeon).", "Together these used 4.5 vCPU-hours."]}}